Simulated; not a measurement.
{"formula": "AuScS2", "space_group": "R-3m", "property": "Bader charges", "method": {"name": "r²SCAN, with Bader's analysis of the density", "program": "our DFT code", "known_error": "In our tests on over 100 crystals, our DFT code's and VASP's mean charges of an element differed by 0.01 e in the median, and by about 0.3 e at most, in perchlorates, where our DFT code's match a calculation with all the electrons."}, "notes": ["A Bader charge is not an oxidation state: in a salt it's usually smaller, and in an alloy it also counts how the atoms share the space.", "Our own script averages the atoms' charges, and gives any maximum of the density on a bond between two like atoms of a non-metal or metalloid to those atoms.", "The values leave out spin–orbit coupling.", "The remaining notes are on the crystal's structure and ground state.", "The gap in r²SCAN is typically 20 to 30% too narrow, by our tests.", "With spin–orbit coupling a gap in r²SCAN is usually too narrow, so it needn't be nearer the real one than the gap without."], "structure": {"cell": {"a": 3.793, "c": 21.913}, "sites": [["Au", "3a", 0, 0, 0], ["Sc", "3b", 0, 0, 0.5], ["S", "6c", 0, 0, 0.1044]], "relaxed_in": "r²SCAN", "starting_structure": "a calculated one, made by putting other elements into a structure from the Materials Project or the Crystallography Open Database and relaxing it with the learned potential PET-OMat"}, "values": {"mean_charges_e": {"Au": 0.19, "Sc": 1.88, "S": -1.04}, "mean_basin_volumes_Å3": {"Au": 29.0, "Sc": 10.1, "S": 25.9}}, "ground_state": {"method": "r²SCAN", "program": "our DFT code", "energy_above_hull_meV_per_atom": 24, "magnetic_order": "none"}, "run_times": {"this_property": ["Our DFT code, r²SCAN single point with Bader charges (4 atoms, 400 k-points): 7 s on 4 vCPUs (AMD EPYC)."]}}